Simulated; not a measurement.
{"formula": "Ti2NiRu", "space_group": "P4/mmm", "property": "Bader charges", "method": {"name": "r²SCAN, with Bader's analysis of the density", "program": "our DFT code", "known_error": "In our tests on over 100 crystals, our DFT code's and VASP's mean charges of an element differed by 0.01 e in the median, and by about 0.3 e at most, in perchlorates, where our DFT code's match a calculation with all the electrons."}, "notes": ["A Bader charge is not an oxidation state: in a salt it's usually smaller, and in an alloy it also counts how the atoms share the space.", "Our own script averages the atoms' charges, and gives any maximum of the density on a bond between two like atoms of a non-metal or metalloid to those atoms.", "Electrons between the atoms, as in an electride, count as an atom's unless the density has a maximum there.", "The remaining notes are on the crystal's structure and ground state.", "r²SCAN can give a metal moments that are too large, or that the real one lacks, and can choose the wrong order."], "structure": {"cell": {"a": 3.068, "c": 5.924}, "sites": [["Ti", "2g", 0, 0, 0.2448], ["Ni", "1c", 0.5, 0.5, 0], ["Ru", "1d", 0.5, 0.5, 0.5]], "relaxed_in": "r²SCAN", "starting_structure": "a calculated one from the Alexandria database"}, "values": {"mean_charges_e": {"Ti": 1.38, "Ni": -1.23, "Ru": -1.52}, "mean_basin_volumes_Å3": {"Ti": 9.6, "Ni": 16.5, "Ru": 20.0}}, "ground_state": {"method": "r²SCAN", "program": "our DFT code", "energy_above_hull_meV_per_atom": 40, "magnetic_order": "antiferromagnetic"}, "run_times": {"this_property": ["Our DFT code, r²SCAN single point with Bader charges (8 atoms, 1,944 k-points, spin-polarised): 37 s on 16 vCPUs (AMD EPYC)."]}}